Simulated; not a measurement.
{"what": "Modifying a surface, as before an etch: added Cl, on bare CoSi₂(111), ending in a Si–Co–Si trilayer", "coverage": "4 Cl atoms in the cell, which is 3.6 per nm², or 4/9 for each (1×1) cell of the unreconstructed face", "series": "The coverage changes, through 1, 4, 9, 14 and 18 in the cell.", "method": "Plane-wave PAW DFT in our DFT code, with a smooth cutoff centred on 570 eV, a shifted 3×3 mesh, a dipole correction, and Gaussian smearing of 0.2 eV, extrapolated to zero. Slabs and gases were relaxed in r²SCAN+rVV10. RPBE and rev-vdW-DF2 are single points on the r²SCAN+rVV10 structures and lattice, and of those only rev-vdW-DF2 has dispersion. The cell keeps the untreated lattice, so a modified layer can be strained. Energies have no zero-point, thermal or spin–orbit terms, and none is a barrier. Each slab's energy had a search for lower electronic states, spin-polarised ones included. Each gas is the lowest of a few shapes, in each functional's own lowest spin, which needn't be the measured ground state.", "starting_surface": "Co₂₇Si₅₄, over 109.8 Å². The slab was cut from the bulk crystal, with 3 Si–Co–Si trilayers. The lowest is held at the bulk's places.", "search": "Basin hopping with short anneals, on the learned potentials PET-MAD-XS and PET-MAD-S (1.6), which have no spin, tried 5,125 structures, with the added atoms on the surface, in its bonds and beneath it. The lowest structures with other added elements were also tried here, first on a learned potential. The structure shown was missed by this coverage's own search, and made from the lowest with another element in the added one's place. The surface's own atoms could move, but none was added or lost. A structure didn't count if a molecule had come off, if two like added atoms had bonded, if one lay among the held atoms, or if it stood over 6 Å above the starting top. DFT calculated 19 of them and relaxed 12, with PET-MAD-S choosing the optimiser's steps. DFT ranked them without spin, apart from the few that had a search for lower states. The lowest in this cell needn't be the real surface's form, nor one that it can reach.", "known_errors": "This surface's values haven't been checked against measurements. On elemental metals, r²SCAN+rVV10 overbound 14 measured adatoms by a mean 12% of their bonds (0.41 eV), and RPBE erred by 5%. Against nine measured enthalpies of reactions among main-group gases, the bare electronic energies were off by a mean 2% (0.16 eV) in r²SCAN+rVV10, 8% in RPBE, 5% in rev-vdW-DF2 and 2% in HSE06. Against four of tungsten's fluorides, which also lack spin–orbit coupling, r²SCAN+rVV10 overbound by a mean 7% (0.9 eV). Removal energies haven't been checked against measurements, and aren't etch rates. They can jump by several eV between coverages, with how well the hole heals. Of about 1,600 whose remaining atoms another calculation also reached, a fifth were over 10% lower with the rest in its lowest known form. RPBE's removal energies can be far below the others'. In one test each on Si, TiN and HfO₂, relaxing the slabs in RPBE at its own volume raised them by 1, 5 and 19% (up to 0.65 eV), which closed under a fifth of that difference. A second search, twice as hard and from another seed, ended over 0.05 eV a cell above or below the first in 3 of 78 plain overlayers, and in 33 of 76 rebuilt layers. Those 33 differed by a median 3% of the mean reaction energy (0.04 eV), and four by over 10%. On the same structures and one k-point, VASP differed from our DFT code by a mean 0.7% in both 173 reaction energies (0.01 eV) and 100 removal energies (0.03 eV). ", "lowest_structure_in_r²SCAN+rVV10": "The added atoms lie on the surface, and break none of its back bonds.", "reaction_energies_eV (negative is downhill)": [{"reaction": "1/2 Cl₂(g) → Cl(surface)", "mean_from_the_starting_surface": {"r²SCAN+rVV10": -2.24, "RPBE": -1.55, "rev-vdW-DF2": -1.92}, "methods_on_its_sign": "they agree", "mean_from_1_to_4_in_the_cell": {"r²SCAN+rVV10": -2.28, "RPBE": -1.58, "rev-vdW-DF2": -1.94}}, {"reaction": "Cl(g) → Cl(surface)", "mean_from_the_starting_surface": {"r²SCAN+rVV10": -3.55, "RPBE": -2.84, "rev-vdW-DF2": -3.33}, "methods_on_its_sign": "they agree"}, {"reaction": "HCl(g) → Cl(surface) + 1/2 H₂(g)", "mean_from_the_starting_surface": {"r²SCAN+rVV10": -1.28, "RPBE": -0.64, "rev-vdW-DF2": -1.06}, "methods_on_its_sign": "they agree"}], "taking_off_an_atom": {"about": "The energy to take one atom of the surface into the gas, alone or with ligands from within 5 Å. PET-MAD-S ranked up to 12 unlike atoms that have enough within that reach, mostly with only their own and the nearest others, and DFT relaxed what the easiest of those left behind. That had no further search, so each value is an upper bound on its reaction's energy in this cell. A lone atom was taken from a modified site. Bonds and moves are net changes, since a like atom can drop into the hole. Only these products were tried.", "from_this_surface": [{"leaves_as": "SiCl₄(g)", "its_unpaired_electrons_in_r²SCAN+rVV10": 0, "energy_eV": {"r²SCAN+rVV10": 3.44, "RPBE": 0.97, "rev-vdW-DF2": 2.66}, "methods_on_the_sign": "they agree", "bonds_cut": {"Si–Si": 2, "Co–Si": 3, "Si–Cl": 3}, "its_ligands": "It had 1 of its 4 ligands, and took 3 from other atoms.", "atoms_tried": 1, "largest_move_of_the_rest_Å": 0.77}], "from_the_starting_surface": [{"leaves_as": "Co(g)", "its_unpaired_electrons_in_r²SCAN+rVV10": 3, "energy_eV": {"r²SCAN+rVV10": 6.18, "RPBE": 5.77, "rev-vdW-DF2": 6.63}, "methods_on_the_sign": "they agree", "bonds_cut": {"Co–Si": 7}, "atoms_tried": 1, "largest_move_of_the_rest_Å": 0.15}]}, "the_modified_layer": {"about": "All in r²SCAN+rVV10, as means over each group. For the surface's own atoms, two numbers are the values before and after the modification. Bonds are judged by distance. A back bond joins two of the starting surface's atoms, other than H and terminal groups, and counts as broken once it's 25% longer or another atom has gone into it. ICOHP (more negative for a stronger covalent bond, and not a bond energy) and the bond order ICOBI come from our DFT code's own, still provisional projection, and compare only between bonds of the same elements. Bader's charges are left out where their basins are in doubt. Löwdin's depend on the projection, and show only trends.", "added_atoms": [{"atoms": "4 Cl, bonded to 1 Si", "height_over_those_Å": 2.06, "Bader_charge_e": -0.76, "Löwdin_charge_e": -0.2, "Cl–Si": {"length_Å": 2.065, "ICOHP_eV": -6.95, "ICOBI": 0.85}}], "lowest_and_highest_added_atom_over_the_starting_top_Å": [1.86, 2.02], "mean_distance_to_the_nearest_like_added_atom_Å": {"Cl": 3.74}, "the_surface's_atoms": [{"atoms": "4 Si, bonded to 1 Cl of the added atoms", "rise_Å": -0.16, "Bader_charge_e": [0.41, 1.0], "change_of_Löwdin_charge_e": 0.36, "back_bonds_an_atom": {"before": 3.0, "kept": 3.0, "new": {"Si": 2.0}}, "kept_back_bonds": {"to": "Co", "length_Å": [2.264, 2.353], "ICOHP_eV": [-2.43, -1.89], "ICOBI": [0.438, 0.329]}}], "broken_back_bonds_in_the_cell": 0}, "levels_eV": {"work_function_before_and_after": {"r²SCAN+rVV10": [5.33, 5.57], "RPBE": [5.05, 5.33], "rev-vdW-DF2": [5.3, 5.58]}, "its_change": {"r²SCAN+rVV10": 0.24, "RPBE": 0.28, "rev-vdW-DF2": 0.28}}, "other_structures": {"others_that_r²SCAN+rVV10_relaxed_to_within_0.01_to_0.2_eV_a_cell": 0, "some_with_other_sites_or_bonds (which needn't be the next lowest)": [{"r²SCAN+rVV10_energy_above_this_one_eV_a_cell": 0.33, "added_atoms": "4 Cl bonded to 1 Co and 1 Si. Broken bonds of the surface's own: 0."}, {"r²SCAN+rVV10_energy_above_this_one_eV_a_cell": 0.48, "added_atoms": "3 Cl bonded to 1 Co and 1 Si; 1 Cl bonded to 1 Si. Broken bonds of the surface's own: 0."}, {"r²SCAN+rVV10_energy_above_this_one_eV_a_cell": 1.26, "added_atoms": "2 Cl bonded to 1 Co and 1 Si; 2 Cl bonded to 1 Si. Broken bonds of the surface's own: 1."}]}, "structure": {"about": "Relaxed in r²SCAN+rVV10, in Cartesian Å, and without its 36 deepest atoms.", "cell": [[11.259, 0.0, 0.0], [-5.629, 9.75, 0.0], [0.0, 0.0, 27.0]], "added": ["Cl 0.01 1.75 11.61", "Cl -1.88 4.97 11.45", "Cl 1.90 4.97 11.45", "Cl 5.64 4.95 11.45"], "others": ["Si 0.00 1.66 9.55", "Si 0.00 7.98 9.54", "Si 3.76 7.96 9.51", "Si -3.75 7.96 9.51", "Si 7.51 1.65 9.46", "Si 3.75 1.65 9.46", "Si -1.88 4.88 9.39", "Si 1.88 4.88 9.39", "Si 5.63 4.88 9.38", "Co 1.89 9.17 9.02", "Co -1.87 9.17 9.02", "Co 5.64 9.14 8.98", "Co 5.64 2.62 8.57", "Co 9.38 2.63 8.54", "Co 1.89 2.63 8.54", "Co 0.01 5.95 8.50", "Co 3.76 5.93 8.47", "Co 7.51 5.93 8.47", "Si 9.40 0.45 8.31", "Si 1.87 0.45 8.31", "Si 5.64 0.44 8.30", "Si 0.01 3.77 8.17", "Si 7.51 3.76 8.14", "Si 3.76 3.76 8.14", "Si -1.87 7.14 8.03", "Si 1.88 7.14 8.03", "Si 5.64 7.12 8.01", "Si 1.89 9.62 6.68", "Si -1.87 9.62 6.68", "Si 5.63 9.62 6.67", "Si 5.63 3.28 6.42", "Si -1.87 3.28 6.42", "Si 1.88 3.28 6.42", "Si 0.00 6.55 6.36", "Si -3.75 6.55 6.35", "Si 3.76 6.55 6.35", "Co 5.63 1.07 6.05", "Co 9.39 1.07 6.04", "Co 1.88 1.07 6.04", "Co 0.00 4.37 5.88", "Co 3.76 4.37 5.87", "Co 7.51 4.37 5.87", "Co -1.87 7.60 5.76", "Co 1.88 7.60 5.76", "Co 5.63 7.60 5.75"]}, "run_times": ["r²SCAN+rVV10 relaxation of the starting surface in our DFT code, with other functionals' single points (81 atoms): 1,165 s on 16 vCPUs (AMD EPYC).", "r²SCAN+rVV10 relaxations of a gas in our DFT code, with other functionals' single points, 6 runs (1 to 5 atoms): 29 to 666 s each on 8 vCPUs (AMD EPYC).", "relaxations with the treatment undone, on the learned potential PET-MAD-S (1.6): 21 s on 32 vCPUs (AMD EPYC).", "r²SCAN+rVV10 relaxations of the surfaces that products leave behind, in our DFT code, with other functionals' single points, 2 runs (80 atoms): 529 to 651 s each on 32 vCPUs (AMD EPYC, Intel Xeon).", "basin hopping on the learned potentials PET-MAD-XS and PET-MAD-S (1.6), 2 runs (85 atoms): 823 to 850 s each on 16 vCPUs (AMD EPYC, Intel Xeon).", "r²SCAN+rVV10 relaxations of a coverage's candidates in our DFT code, with other functionals' single points, 3 runs (85 atoms): 586 to 5,702 s each on 32 vCPUs (AMD EPYC, Intel Xeon, Intel Xeon 6975P-C).", "relaxations with a learned potential, and not DFT, 2 runs (85 atoms): 1 to 2 s each on one shared H100."]}